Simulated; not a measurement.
{"formula": "MgPdP", "space_group": "P2_1/m", "property": "electric field gradients and quadrupole couplings", "method": {"name": "r²SCAN", "program": "dft", "known_error": "In our tests on 74 crystals, 83 quadrupole couplings of various elements lay typically 10% from the measured ones, and within 25% four times in five, though small ones can be far off."}, "notes": ["The gradients are for atoms at rest. Vzz is the tensor's principal value of largest size. A coupling is the size of eQVzz/h, for the isotope's tabulated quadrupole moment Q (Stone, IAEA, INDC(NDS)-0833, 2021). A site's number counts its element's sites in the structure's order."], "caution": "Some of these results are doubtful; see the notes after them.", "structure": {"cell": {"a": 6.404, "b": 3.844, "c": 11.458, "beta": 90.58}, "sites": [["Mg", "2e", 0.019, 0.25, 0.2858], ["Mg", "2e", 0.5294, 0.25, 0.3799], ["Mg", "2e", 0.6525, 0.25, 0.0851], ["Pd", "2e", 0.0278, 0.25, 0.9095], ["Pd", "2e", 0.1614, 0.25, 0.5434], ["Pd", "2e", 0.6596, 0.25, 0.7798], ["P", "2e", 0.2473, 0.25, 0.0834], ["P", "2e", 0.2788, 0.25, 0.7494], ["P", "2e", 0.7734, 0.25, 0.5798]], "relaxed_in": "r²SCAN", "starting_structure": "a calculated one from the Alexandria database"}, "values": {"sites": {"Mg1": {"Vzz_1e21_V_per_m2": 0.36, "asymmetry": 0.16, "Vzz_axis": "at 56° to its shortest bond (to P)", "isotope": "25Mg", "quadrupole_coupling_size_MHz": 1.74, "highest_NQR_line_MHz": 0.52}, "Mg2": {"Vzz_1e21_V_per_m2": 0.27, "asymmetry": 0.1, "Vzz_axis": "towards a neighbouring Pd", "isotope": "25Mg", "quadrupole_coupling_size_MHz": 1.28, "highest_NQR_line_MHz": 0.384}, "Mg3": {"Vzz_1e21_V_per_m2": -0.84, "asymmetry": 0.83, "Vzz_axis": "towards a neighbouring P", "isotope": "25Mg", "quadrupole_coupling_size_MHz": 4.05, "highest_NQR_line_MHz": 1.1}, "Pd1": {"Vzz_1e21_V_per_m2": null}, "Pd2": {"Vzz_1e21_V_per_m2": null}, "Pd3": {"Vzz_1e21_V_per_m2": null}, "P1": {"Vzz_1e21_V_per_m2": -2.79, "asymmetry": 0.24}, "P2": {"Vzz_1e21_V_per_m2": -3.59, "asymmetry": 0.65}, "P3": {"Vzz_1e21_V_per_m2": 2.77, "asymmetry": 0.63}}}, "ground_state": {"method": "r²SCAN", "program": "dft", "energy_above_hull_meV_per_atom": 53, "magnetic_order": "none"}, "notes_on_the_results": {"notes": ["In 10²¹ V/m², Vzz comes out as −4.65 (asymmetry 0.29) at Pd1, +6.37 (asymmetry 0.45) at Pd2 and +4.05 (asymmetry 0.56) at Pd3. That isn't given as a value, since it's what is left of large parts that cancel, on which our codes have disagreed.", "At P1, P2 and P3, a coarser mesh of k-points may change the gradient by up to a quarter, or by 0.04 × 10²¹ V/m² where it is small.", "Where the asymmetry is near 1, Vzz's sign and axis say little.", "The remaining notes are on the crystal's structure and ground state.", "Another structure of this formula, one from Alexandria in space group P-62m, lies 7 meV per atom below the crystal."]}, "run_times": {"this_property": ["r²SCAN single point with electric field gradients, 2 runs (18 atoms): 19 s (672 k-points) and 19 s (324 k-points) on 16 vCPUs."]}}